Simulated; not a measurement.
{"material": "amorphous Ti₁O₁.₂₂N₀.₅₂ on 4H-SiC", "family": "amorphous insulators on GaN and silicon carbide", "design": {"channel": "4H-SiC", "host": "Ti", "guest": null, "share": 0.1, "nitrogen": 0.3}, "what": "one periodic stack of amorphous Ti₁O₁.₂₂N₀.₅₂ and 4H-SiC(0001), with two interfaces", "formula": "Ti37C120H24N22O53Si120", "method": "Quenched from the melt with the learned potential PET-MAD, and partly relaxed in r²SCAN with the channel's inner planes held. The barriers use this stack's line-up, HSE06 edges for the channel, and dielectric-dependent PBE0 edges for the vibrating glass. The channel is two mirrored halves, whose backs are capped with hydrogen and face each other across a gap.", "check_against_measurements": {"summary": "Barriers for holes were compared with 18 photoemission values from three groups, mostly of simple oxides on GaN. A change of insulator within one group's values was 0.63 eV off, against 1.03 eV for predicting no change, but among the metal oxides alone it was hardly better than predicting no change. Barriers for electrons failed the same check (1.6 eV off, no better than no change), and oxynitrides, the interface's own dipole and the other properties are unchecked.", "properties": {"barrier for holes": {"bar": "missed, with an error in a change of 0.63 eV, where 0.5 was allowed and predicting no change gives 1.03", "least_change_taken_as_resolved": "0.65 eV"}}, "failed": {"barrier for electrons": "an error in a change of 1.63 eV, against a bar of 0.50 and 1.60 for predicting no change"}}, "known_limit": "Against 12 measured cases on GaN and SiC, ten of this method's conduction edges were within about 0.8 eV, as often high as low. MgO's was about 3 eV too low, and that of an oxide of Al and Ti 1.5 eV too high. So a change in the barrier for electrons between insulators was no better than predicting none.", "caveats": ["By our own rule, a cell is partly crystallised if its cations' strongest Bragg peak is over half a perfect crystal's. Glassy ones have 0.15 to 0.4 of it, and some lie between.", "The hybrid's gaps of these glasses can miss those of real films by about 2 eV either way. Silica's is 9.9 eV against a measured 8.9 (Afanas'ev and Stesmans, 2000), and MgO's barriers on GaN are 2.3 eV for holes and 0.1 for electrons, against a measured 1.2 and 2.8 (Supardan and colleagues, 2019)."], "quench_ps": 13.8, "partly_crystallised": false, "strongest_bragg_peak_of_the_cations": 0.257, "barriers_ev": {"electrons": -0.942, "holes": 0.891}, "r2scan_gap_at_one_k_point_ev": 1.539, "largest_force_left_ev_angstrom": 0.061, "structure_from_learned_potential": {"lattice_angstrom": [[9.228, 5.328, 0.0], [-9.228, 5.328, 0.0], [0.0, 0.0, 43.109]], "sites_fractional": [["Si", 0.0012, 0.5027, 0.6351], ["Si", 0.1636, 0.8325, 0.636], ["Si", 0.9942, 0.0019, 0.6358], ["Si", 0.1656, 0.3361, 0.6349], ["Si", 0.3347, 0.6756, 0.6379], ["Si", 0.3295, 0.168, 0.6349], ["Si", 0.4982, 0.5035, 0.6352], ["Si", 0.6657, 0.8433, 0.636], ["Si", 0.4958, 0.0028, 0.6358], ["Si", 0.6627, 0.3333, 0.6352], ["Si", 0.8294, 0.6628, 0.6373], ["Si", 0.8329, 0.1712, 0.6369], ["C", 0.1665, 0.6685, 0.6209], ["C", 0.3297, 0.0016, 0.6213], ["C", 0.1634, 0.1673, 0.621], ["C", 0.3325, 0.5057, 0.6217], ["C", 0.4983, 0.8379, 0.6212], ["C", 0.4972, 0.3352, 0.6206], ["C", 0.6662, 0.6717, 0.6227], ["C", 0.8316, 0.005, 0.6205], ["C", 0.6644, 0.1675, 0.6217], ["C", 0.8318, 0.4994, 0.6212], ["C", 0.9958, 0.8332, 0.6227], ["C", 0.999, 0.3354, 0.6212], ["Si", 0.1669, 0.6668, 0.5775], ["Si", 0.3327, 0.0, 0.5774], ["Si", 0.1659, 0.1666, 0.5772], ["Si", 0.3332, 0.5015, 0.5777], ["Si", 0.4995, 0.834, 0.5775], ["Si", 0.4994, 0.3336, 0.5771], ["Si", 0.6669, 0.6679, 0.578], ["Si", 0.8329, 0.001, 0.5773], ["Si", 0.6664, 0.1664, 0.5776], ["Si", 0.8332, 0.5, 0.5774], ["Si", 0.9989, 0.8329, 0.578], ["Si", 0.9997, 0.3335, 0.5774], ["C", 0.1667, 0.5, 0.5628], ["C", 0.3333, 0.8333, 0.5628], ["C", 0.1667, 1.0, 0.5628], ["C", 0.3333, 0.3333, 0.5628], ["C", 0.5, 0.6667, 0.5628], ["C", 0.5, 0.1667, 0.5628], ["C", 0.6667, 0.5, 0.5628], ["C", 0.8333, 0.8333, 0.5628], ["C", 0.6667, 1.0, 0.5628], ["C", 0.8333, 0.3333, 0.5628], ["C", 0.0, 0.6667, 0.5628], ["C", 0.0, 0.1667, 0.5628], ["Si", 0.1667, 0.5, 0.5189], ["Si", 0.3333, 0.8333, 0.5189], ["Si", 0.1667, 1.0, 0.5189], ["Si", 0.3333, 0.3333, 0.5189], ["Si", 0.5, 0.6667, 0.5189], ["Si", 0.5, 0.1667, 0.5189], ["Si", 0.6667, 0.5, 0.5189], ["Si", 0.8333, 0.8333, 0.5189], ["Si", 0.6667, 1.0, 0.5189], ["Si", 0.8333, 0.3333, 0.5189], ["Si", 0.0, 0.6667, 0.5189], ["Si", 0.0, 0.1667, 0.5189], ["C", 0.1667, 0.6667, 0.5043], ["C", 0.3333, 0.0, 0.5043], ["C", 0.1667, 0.1667, 0.5043], ["C", 0.3333, 0.5, 0.5043], ["C", 0.5, 0.8333, 0.5043], ["C", 0.5, 0.3333, 0.5043], ["C", 0.6667, 0.6667, 0.5043], ["C", 0.8333, 0.0, 0.5043], ["C", 0.6667, 0.1667, 0.5043], ["C", 0.8333, 0.5, 0.5043], ["C", 0.0, 0.8333, 0.5043], ["C", 0.0, 0.3333, 0.5043], ["Si", 0.1667, 0.6667, 0.4605], ["Si", 0.3333, 0.0, 0.4605], ["Si", 0.1667, 0.1667, 0.4605], ["Si", 0.3333, 0.5, 0.4605], ["Si", 0.5, 0.8333, 0.4605], ["Si", 0.5, 0.3333, 0.4605], ["Si", 0.6667, 0.6667, 0.4605], ["Si", 0.8333, 0.0, 0.4605], ["Si", 0.6667, 0.1667, 0.4605], ["Si", 0.8333, 0.5, 0.4605], ["Si", 0.0, 0.8333, 0.4605], ["Si", 0.0, 0.3333, 0.4605], ["C", 1.0, 0.5, 0.446], ["C", 0.1667, 0.8333, 0.446], ["C", 0.0, 0.0, 0.446], ["C", 0.1667, 0.3333, 0.446], ["C", 0.3333, 0.6667, 0.446], ["C", 0.3333, 0.1667, 0.446], ["C", 0.5, 0.5, 0.446], ["C", 0.6667, 0.8333, 0.446], ["C", 0.5, 1.0, 0.446], ["C", 0.6667, 0.3333, 0.446], ["C", 0.8333, 0.6667, 0.446], ["C", 0.8333, 0.1667, 0.446], ["Si", 1.0, 0.5, 0.4021], ["Si", 0.1667, 0.8333, 0.4021], ["Si", 0.0, 0.0, 0.4021], ["Si", 0.1667, 0.3333, 0.4021], ["Si", 0.3333, 0.6667, 0.4021], ["Si", 0.3333, 0.1667, 0.4021], ["Si", 0.5, 0.5, 0.4021], ["Si", 0.6667, 0.8333, 0.4021], ["Si", 0.5, 1.0, 0.4021], ["Si", 0.6667, 0.3333, 0.4021], ["Si", 0.8333, 0.6667, 0.4021], ["Si", 0.8333, 0.1667, 0.4021], ["C", 0.1667, 0.6667, 0.3874], ["C", 0.3333, 0.0, 0.3874], ["C", 0.1667, 0.1667, 0.3874], ["C", 0.3333, 0.5, 0.3874], ["C", 0.5, 0.8333, 0.3874], ["C", 0.5, 0.3333, 0.3874], ["C", 0.6667, 0.6667, 0.3874], ["C", 0.8333, 0.0, 0.3874], ["C", 0.6667, 0.1667, 0.3874], ["C", 0.8333, 0.5, 0.3874], ["C", 0.0, 0.8333, 0.3874], ["C", 0.0, 0.3333, 0.3874], ["H", 0.1667, 0.6667, 0.3626], ["H", 0.3333, 0.0, 0.3626], ["H", 0.1667, 0.1667, 0.3626], ["H", 0.3333, 0.5, 0.3626], ["H", 0.5, 0.8333, 0.3626], ["H", 0.5, 0.3333, 0.3626], ["H", 0.6667, 0.6667, 0.3626], ["H", 0.8333, 0.0, 0.3626], ["H", 0.6667, 0.1667, 0.3626], ["H", 0.8333, 0.5, 0.3626], ["H", 0.0, 0.8333, 0.3626], ["H", 0.0, 0.3333, 0.3626], ["Si", 0.0023, 0.5003, 0.0], ["Si", 0.1721, 0.834, 0.9986], ["Si", 0.003, 0.9982, 0.9996], ["Si", 0.1684, 0.3351, 0.0006], ["Si", 0.3322, 0.6641, 0.0007], ["Si", 0.3364, 0.1669, 1.0], ["Si", 0.4988, 0.498, 0.9981], ["Si", 0.6686, 0.8353, 0.0001], ["Si", 0.5014, 0.003, 0.0007], ["Si", 0.6711, 0.3396, 0.0001], ["Si", 0.8402, 0.6692, 0.9989], ["Si", 0.8383, 0.1696, 0.0007], ["C", 0.1671, 0.6671, 0.0146], ["C", 0.3349, 0.0002, 0.0146], ["C", 0.1683, 0.1663, 0.0142], ["C", 0.3354, 0.5009, 0.0152], ["C", 0.5003, 0.8341, 0.0143], ["C", 0.5023, 0.3338, 0.0145], ["C", 0.6697, 0.667, 0.0125], ["C", 0.837, 0.0007, 0.0146], ["C", 0.6691, 0.1694, 0.0143], ["C", 0.8378, 0.5033, 0.0148], ["C", 0.0047, 0.8337, 0.0143], ["C", 0.0023, 0.3356, 0.0153], ["Si", 0.1663, 0.6667, 0.0583], ["Si", 0.3334, 0.9999, 0.0584], ["Si", 0.1669, 0.1665, 0.0582], ["Si", 0.3338, 0.5001, 0.0584], ["Si", 0.4999, 0.8334, 0.0583], ["Si", 0.5002, 0.3335, 0.0581], ["Si", 0.6673, 0.6665, 0.0575], ["Si", 0.8343, 0.0001, 0.0583], ["Si", 0.6668, 0.1673, 0.0583], ["Si", 0.8343, 0.5009, 0.0584], ["Si", 0.0009, 0.8332, 0.0581], ["Si", 0.0005, 0.334, 0.0586], ["C", 0.1667, 0.5, 0.0729], ["C", 0.3333, 0.8333, 0.0729], ["C", 0.1667, 1.0, 0.0729], ["C", 0.3333, 0.3333, 0.0729], ["C", 0.5, 0.6667, 0.0729], ["C", 0.5, 0.1667, 0.0729], ["C", 0.6667, 0.5, 0.0729], ["C", 0.8333, 0.8333, 0.0729], ["C", 0.6667, 1.0, 0.0729], ["C", 0.8333, 0.3333, 0.0729], ["C", 0.0, 0.6667, 0.0729], ["C", 0.0, 0.1667, 0.0729], ["Si", 0.1667, 0.5, 0.1168], ["Si", 0.3333, 0.8333, 0.1168], ["Si", 0.1667, 1.0, 0.1168], ["Si", 0.3333, 0.3333, 0.1168], ["Si", 0.5, 0.6667, 0.1168], ["Si", 0.5, 0.1667, 0.1168], ["Si", 0.6667, 0.5, 0.1168], ["Si", 0.8333, 0.8333, 0.1168], ["Si", 0.6667, 1.0, 0.1168], ["Si", 0.8333, 0.3333, 0.1168], ["Si", 0.0, 0.6667, 0.1168], ["Si", 0.0, 0.1667, 0.1168], ["C", 0.1667, 0.6667, 0.1314], ["C", 0.3333, 0.0, 0.1314], ["C", 0.1667, 0.1667, 0.1314], ["C", 0.3333, 0.5, 0.1314], ["C", 0.5, 0.8333, 0.1314], ["C", 0.5, 0.3333, 0.1314], ["C", 0.6667, 0.6667, 0.1314], ["C", 0.8333, 0.0, 0.1314], ["C", 0.6667, 0.1667, 0.1314], ["C", 0.8333, 0.5, 0.1314], ["C", 0.0, 0.8333, 0.1314], ["C", 0.0, 0.3333, 0.1314], ["Si", 0.1667, 0.6667, 0.1752], ["Si", 0.3333, 0.0, 0.1752], ["Si", 0.1667, 0.1667, 0.1752], ["Si", 0.3333, 0.5, 0.1752], ["Si", 0.5, 0.8333, 0.1752], ["Si", 0.5, 0.3333, 0.1752], ["Si", 0.6667, 0.6667, 0.1752], ["Si", 0.8333, 0.0, 0.1752], ["Si", 0.6667, 0.1667, 0.1752], ["Si", 0.8333, 0.5, 0.1752], ["Si", 0.0, 0.8333, 0.1752], ["Si", 0.0, 0.3333, 0.1752], ["C", 1.0, 0.5, 0.1897], ["C", 0.1667, 0.8333, 0.1897], ["C", 0.0, 0.0, 0.1897], ["C", 0.1667, 0.3333, 0.1897], ["C", 0.3333, 0.6667, 0.1897], ["C", 0.3333, 0.1667, 0.1897], ["C", 0.5, 0.5, 0.1897], ["C", 0.6667, 0.8333, 0.1897], ["C", 0.5, 1.0, 0.1897], ["C", 0.6667, 0.3333, 0.1897], ["C", 0.8333, 0.6667, 0.1897], ["C", 0.8333, 0.1667, 0.1897], ["Si", 1.0, 0.5, 0.2336], ["Si", 0.1667, 0.8333, 0.2336], ["Si", 0.0, 0.0, 0.2336], ["Si", 0.1667, 0.3333, 0.2336], ["Si", 0.3333, 0.6667, 0.2336], ["Si", 0.3333, 0.1667, 0.2336], ["Si", 0.5, 0.5, 0.2336], ["Si", 0.6667, 0.8333, 0.2336], ["Si", 0.5, 1.0, 0.2336], ["Si", 0.6667, 0.3333, 0.2336], ["Si", 0.8333, 0.6667, 0.2336], ["Si", 0.8333, 0.1667, 0.2336], ["C", 0.1667, 0.6667, 0.2483], ["C", 0.3333, 0.0, 0.2483], ["C", 0.1667, 0.1667, 0.2483], ["C", 0.3333, 0.5, 0.2483], ["C", 0.5, 0.8333, 0.2483], ["C", 0.5, 0.3333, 0.2483], ["C", 0.6667, 0.6667, 0.2483], ["C", 0.8333, 0.0, 0.2483], ["C", 0.6667, 0.1667, 0.2483], ["C", 0.8333, 0.5, 0.2483], ["C", 0.0, 0.8333, 0.2483], ["C", 0.0, 0.3333, 0.2483], ["H", 0.1667, 0.6667, 0.2731], ["H", 0.3333, 0.0, 0.2731], ["H", 0.1667, 0.1667, 0.2731], ["H", 0.3333, 0.5, 0.2731], ["H", 0.5, 0.8333, 0.2731], ["H", 0.5, 0.3333, 0.2731], ["H", 0.6667, 0.6667, 0.2731], ["H", 0.8333, 0.0, 0.2731], ["H", 0.6667, 0.1667, 0.2731], ["H", 0.8333, 0.5, 0.2731], ["H", 0.0, 0.8333, 0.2731], ["H", 0.0, 0.3333, 0.2731], ["O", 0.4683, 0.8288, 0.8494], ["O", 0.308, 0.3323, 0.8969], ["N", 0.8435, 0.184, 0.677], ["Ti", 0.0124, 0.8479, 0.9342], ["O", 0.0504, 0.7379, 0.7276], ["O", 0.8674, 0.4357, 0.8553], ["O", 0.6932, 0.3706, 0.9627], ["Ti", 0.1748, 0.6829, 0.6994], ["N", 0.3106, 0.4045, 0.732], ["O", 0.6823, 0.1722, 0.8527], ["N", 0.0295, 0.9561, 0.834], ["O", 0.0135, 0.5063, 0.6737], ["Ti", 0.566, 0.4816, 0.8198], ["O", 0.816, 0.3397, 0.9121], ["N", 0.1875, 0.8389, 0.9579], ["O", 0.9506, 0.1978, 0.7292], ["O", 0.8137, 0.6285, 0.6747], ["N", 0.3439, 0.705, 0.6777], ["O", 0.4905, 0.4925, 0.6735], ["Ti", 0.1491, 0.6867, 0.806], ["O", 0.0013, 0.9729, 0.9615], ["Ti", 0.7303, 0.6858, 0.8814], ["Ti", 0.8578, 0.0087, 0.8818], ["O", 0.3324, 0.765, 0.7328], ["N", 0.6932, 0.8354, 0.7925], ["Ti", 0.2765, 0.4618, 0.816], ["Ti", 0.0584, 0.8808, 0.7472], ["O", 0.0232, 0.6546, 0.9106], ["O", 0.167, 0.4058, 0.7784], ["Ti", 0.1316, 0.3205, 0.8741], ["Ti", 0.4918, 0.4611, 0.7513], ["O", 0.7462, 0.8671, 0.8544], ["Ti", 0.5512, 0.153, 0.8162], ["O", 0.0169, 0.1807, 0.9078], ["Ti", 0.4362, 0.1222, 0.7075], ["O", 0.1205, 0.7297, 0.8487], ["Ti", 0.5017, 0.8775, 0.7054], ["O", 0.6644, 0.4861, 0.7837], ["Ti", 0.0113, 0.3125, 0.9359], ["O", 0.1189, 0.5055, 0.725], ["O", 0.6719, 0.9051, 0.7278], ["Ti", 0.3774, 0.233, 0.8706], ["Ti", 0.8377, 0.8228, 0.8156], ["O", 0.5064, 0.0127, 0.9613], ["Ti", 0.2142, 0.1142, 0.8148], ["N", 0.3975, 0.1342, 0.7912], ["Ti", 0.8036, 0.4364, 0.7722], ["O", 0.4709, 0.5927, 0.8297], ["O", 0.3272, 0.1738, 0.6735], ["Ti", 0.9369, 0.3501, 0.7061], ["O", 0.6823, 0.6003, 0.7311], ["O", 0.0024, 0.4969, 0.961], ["O", 0.5043, 0.9656, 0.7977], ["Ti", 0.8244, 0.4929, 0.9339], ["O", 0.1769, 0.3359, 0.673], ["O", 0.9349, 0.181, 0.8565], ["N", 0.1614, 0.3295, 0.9611], ["Ti", 0.7281, 0.7875, 0.7513], ["Ti", 0.3772, 0.9831, 0.7662], ["Ti", 0.0454, 0.2152, 0.7665], ["N", 0.5143, 0.0408, 0.7315], ["O", 0.1147, 0.0941, 0.7757], ["Ti", 0.3288, 0.3316, 0.9412], ["N", 0.2954, 0.0539, 0.8499], ["N", 0.7309, 0.2736, 0.7971], ["O", 0.4931, 0.1915, 0.9008], ["O", 0.497, 0.6446, 0.7545], ["Ti", 0.1172, 0.9019, 0.8641], ["N", 0.4758, 0.4763, 0.9597], ["Ti", 0.5057, 0.7893, 0.8099], ["O", 0.4849, 0.0081, 0.6744], ["Ti", 0.8453, 0.0223, 0.6991], ["O", 0.7467, 0.6409, 0.8381], ["N", 0.6905, 0.9891, 0.9023], ["O", 0.6679, 0.8763, 0.6735], ["Ti", 0.5177, 0.8163, 0.888], ["Ti", 0.2895, 0.569, 0.7495], ["O", 0.1862, 0.976, 0.9077], ["O", 0.4052, 0.4014, 0.7908], ["N", 0.1263, 0.4743, 0.904], ["Ti", 0.0456, 0.5464, 0.8724], ["O", 0.9821, 0.5404, 0.7911], ["Ti", 0.3328, 0.346, 0.6936], ["O", 0.3558, 0.8035, 0.9097], ["O", 0.564, 0.675, 0.8953], ["O", 0.9751, 0.0055, 0.6735], ["N", 0.5525, 0.3355, 0.8469], ["O", 0.8961, 0.7821, 0.7778], ["Ti", 0.1989, 0.6688, 0.9329], ["O", 0.3118, 0.6564, 0.9631], ["O", 0.7234, 0.5171, 0.9003], ["N", 0.1181, 0.4555, 0.8422], ["Ti", 0.6774, 0.3044, 0.8798], ["O", 0.6511, 0.3286, 0.673], ["N", 0.9056, 0.8471, 0.8972], ["Ti", 0.8782, 0.2848, 0.8285], ["O", 0.9104, 0.9181, 0.7304], ["O", 0.2661, 0.0217, 0.732], ["Ti", 0.6778, 0.0149, 0.9444], ["O", 0.6661, 0.8546, 0.9624], ["O", 0.5044, 0.3254, 0.7211], ["Ti", 0.343, 0.0225, 0.9353], ["O", 0.1813, 0.8451, 0.783], ["N", 0.2433, 0.2815, 0.8398], ["O", 0.9249, 0.1922, 0.797], ["N", 0.3348, 0.1577, 0.9597], ["O", 0.1613, 0.8182, 0.6735], ["N", 0.3077, 0.6619, 0.7945], ["Ti", 0.7125, 0.479, 0.7031], ["N", 0.8146, 0.406, 0.7279], ["O", 0.866, 0.6741, 0.9601], ["N", 0.8399, 0.1712, 0.961]]}, "structure_after_r2scan": {"lattice_angstrom": [[9.228, 5.328, 0.0], [-9.228, 5.328, 0.0], [0.0, 0.0, 43.109]], "sites_fractional": [["Si", 0.0014, 0.5004, 0.6354], ["Si", 0.1637, 0.8302, 0.6358], ["Si", 0.9937, 0.999, 0.6359], ["Si", 0.1669, 0.3337, 0.6351], ["Si", 0.3351, 0.673, 0.6374], ["Si", 0.3299, 0.1658, 0.6346], ["Si", 0.4991, 0.5013, 0.6347], ["Si", 0.6656, 0.8413, 0.6355], ["Si", 0.496, 0.0008, 0.6351], ["Si", 0.6627, 0.3314, 0.6351], ["Si", 0.8294, 0.6605, 0.6375], ["Si", 0.8331, 0.169, 0.6371], ["C", 0.1662, 0.6662, 0.6209], ["C", 0.3295, 0.9994, 0.6211], ["C", 0.1632, 0.1649, 0.6212], ["C", 0.333, 0.5034, 0.6217], ["C", 0.4985, 0.8359, 0.6208], ["C", 0.4976, 0.3335, 0.6204], ["C", 0.6668, 0.6703, 0.6227], ["C", 0.832, 0.0031, 0.6205], ["C", 0.665, 0.1662, 0.6216], ["C", 0.8323, 0.4977, 0.6214], ["C", 0.9959, 0.8312, 0.6229], ["C", 0.0, 0.3338, 0.6216], ["Si", 0.1668, 0.6663, 0.5774], ["Si", 0.3325, 0.9997, 0.5773], ["Si", 0.1657, 0.166, 0.5773], ["Si", 0.3331, 0.5011, 0.5776], ["Si", 0.4995, 0.8336, 0.5773], ["Si", 0.4995, 0.3332, 0.577], ["Si", 0.667, 0.6677, 0.5779], ["Si", 0.833, 0.0008, 0.5773], ["Si", 0.6667, 0.1663, 0.5776], ["Si", 0.8334, 0.4997, 0.5775], ["Si", 0.9988, 0.8325, 0.5781], ["Si", 0.9998, 0.3331, 0.5775], ["C", 0.1667, 0.5, 0.5628], ["C", 0.3333, 0.8333, 0.5628], ["C", 0.1667, 1.0, 0.5628], ["C", 0.3333, 0.3333, 0.5628], ["C", 0.5, 0.6667, 0.5628], ["C", 0.5, 0.1667, 0.5628], ["C", 0.6667, 0.5, 0.5628], ["C", 0.8333, 0.8333, 0.5628], ["C", 0.6667, 1.0, 0.5628], ["C", 0.8333, 0.3333, 0.5628], ["C", 0.0, 0.6667, 0.5628], ["C", 0.0, 0.1667, 0.5628], ["Si", 0.1667, 0.5, 0.5189], ["Si", 0.3333, 0.8333, 0.5189], ["Si", 0.1667, 1.0, 0.5189], ["Si", 0.3333, 0.3333, 0.5189], ["Si", 0.5, 0.6667, 0.5189], ["Si", 0.5, 0.1667, 0.5189], ["Si", 0.6667, 0.5, 0.5189], ["Si", 0.8333, 0.8333, 0.5189], ["Si", 0.6667, 1.0, 0.5189], ["Si", 0.8333, 0.3333, 0.5189], ["Si", 0.0, 0.6667, 0.5189], ["Si", 0.0, 0.1667, 0.5189], ["C", 0.1667, 0.6667, 0.5043], ["C", 0.3333, 0.0, 0.5043], ["C", 0.1667, 0.1667, 0.5043], ["C", 0.3333, 0.5, 0.5043], ["C", 0.5, 0.8333, 0.5043], ["C", 0.5, 0.3333, 0.5043], ["C", 0.6667, 0.6667, 0.5043], ["C", 0.8333, 0.0, 0.5043], ["C", 0.6667, 0.1667, 0.5043], ["C", 0.8333, 0.5, 0.5043], ["C", 0.0, 0.8333, 0.5043], ["C", 0.0, 0.3333, 0.5043], ["Si", 0.1667, 0.6667, 0.4605], ["Si", 0.3333, 0.0, 0.4605], ["Si", 0.1667, 0.1667, 0.4605], ["Si", 0.3333, 0.5, 0.4605], ["Si", 0.5, 0.8333, 0.4605], ["Si", 0.5, 0.3333, 0.4605], ["Si", 0.6667, 0.6667, 0.4605], ["Si", 0.8333, 0.0, 0.4605], ["Si", 0.6667, 0.1667, 0.4605], ["Si", 0.8333, 0.5, 0.4605], ["Si", 0.0, 0.8333, 0.4605], ["Si", 0.0, 0.3333, 0.4605], ["C", 1.0, 0.5, 0.446], ["C", 0.1667, 0.8333, 0.446], ["C", 0.0, 0.0, 0.446], ["C", 0.1667, 0.3333, 0.446], ["C", 0.3333, 0.6667, 0.446], ["C", 0.3333, 0.1667, 0.446], ["C", 0.5, 0.5, 0.446], ["C", 0.6667, 0.8333, 0.446], ["C", 0.5, 1.0, 0.446], ["C", 0.6667, 0.3333, 0.446], ["C", 0.8333, 0.6667, 0.446], ["C", 0.8333, 0.1667, 0.446], ["Si", 1.0, 0.5, 0.4021], ["Si", 0.1667, 0.8333, 0.4021], ["Si", 0.0, 0.0, 0.4021], ["Si", 0.1667, 0.3333, 0.4021], ["Si", 0.3333, 0.6667, 0.4021], ["Si", 0.3333, 0.1667, 0.4021], ["Si", 0.5, 0.5, 0.4021], ["Si", 0.6667, 0.8333, 0.4021], ["Si", 0.5, 1.0, 0.4021], ["Si", 0.6667, 0.3333, 0.4021], ["Si", 0.8333, 0.6667, 0.4021], ["Si", 0.8333, 0.1667, 0.4021], ["C", 0.1667, 0.6667, 0.3874], ["C", 0.3333, 0.0, 0.3874], ["C", 0.1667, 0.1667, 0.3874], ["C", 0.3333, 0.5, 0.3874], ["C", 0.5, 0.8333, 0.3874], ["C", 0.5, 0.3333, 0.3874], ["C", 0.6667, 0.6667, 0.3874], ["C", 0.8333, 0.0, 0.3874], ["C", 0.6667, 0.1667, 0.3874], ["C", 0.8333, 0.5, 0.3874], ["C", 0.0, 0.8333, 0.3874], ["C", 0.0, 0.3333, 0.3874], ["H", 0.1667, 0.6667, 0.3626], ["H", 0.3333, 0.0, 0.3626], ["H", 0.1667, 0.1667, 0.3626], ["H", 0.3333, 0.5, 0.3626], ["H", 0.5, 0.8333, 0.3626], ["H", 0.5, 0.3333, 0.3626], ["H", 0.6667, 0.6667, 0.3626], ["H", 0.8333, 0.0, 0.3626], ["H", 0.6667, 0.1667, 0.3626], ["H", 0.8333, 0.5, 0.3626], ["H", 0.0, 0.8333, 0.3626], ["H", 0.0, 0.3333, 0.3626], ["Si", 0.0015, 0.4981, 1.0], ["Si", 0.1715, 0.8323, 0.9985], ["Si", 0.0022, 0.9962, 0.9999], ["Si", 0.1676, 0.3328, 0.0008], ["Si", 0.3314, 0.6628, 0.0004], ["Si", 0.3351, 0.1662, 0.0001], ["Si", 0.4978, 0.4966, 0.998], ["Si", 0.6673, 0.8338, 0.0002], ["Si", 0.5, 0.0013, 0.0007], ["Si", 0.6705, 0.3381, 0.0001], ["Si", 0.8397, 0.667, 0.9991], ["Si", 0.8364, 0.1664, 0.0005], ["C", 0.1664, 0.6654, 0.0145], ["C", 0.3342, 0.9993, 0.0144], ["C", 0.1674, 0.1648, 0.0144], ["C", 0.3347, 0.4998, 0.015], ["C", 0.4992, 0.8328, 0.0142], ["C", 0.5018, 0.3328, 0.0144], ["C", 0.6692, 0.6659, 0.0123], ["C", 0.8361, 0.9987, 0.0145], ["C", 0.6681, 0.1677, 0.014], ["C", 0.8372, 0.5014, 0.0148], ["C", 0.0041, 0.8319, 0.0143], ["C", 0.001, 0.3332, 0.015], ["Si", 0.166, 0.6664, 0.0583], ["Si", 0.3332, 0.9997, 0.0584], ["Si", 0.1667, 0.1661, 0.0583], ["Si", 0.3336, 0.4999, 0.0583], ["Si", 0.4995, 0.833, 0.0583], ["Si", 0.5001, 0.3332, 0.0581], ["Si", 0.6671, 0.6662, 0.0575], ["Si", 0.8342, 0.9997, 0.0583], ["Si", 0.6666, 0.1669, 0.0582], ["Si", 0.8343, 0.5006, 0.0584], ["Si", 0.0008, 0.8327, 0.0582], ["Si", 0.0001, 0.3335, 0.0586], ["C", 0.1667, 0.5, 0.0729], ["C", 0.3333, 0.8333, 0.0729], ["C", 0.1667, 1.0, 0.0729], ["C", 0.3333, 0.3333, 0.0729], ["C", 0.5, 0.6667, 0.0729], ["C", 0.5, 0.1667, 0.0729], ["C", 0.6667, 0.5, 0.0729], ["C", 0.8333, 0.8333, 0.0729], ["C", 0.6667, 1.0, 0.0729], ["C", 0.8333, 0.3333, 0.0729], ["C", 0.0, 0.6667, 0.0729], ["C", 0.0, 0.1667, 0.0729], ["Si", 0.1667, 0.5, 0.1168], ["Si", 0.3333, 0.8333, 0.1168], ["Si", 0.1667, 1.0, 0.1168], ["Si", 0.3333, 0.3333, 0.1168], ["Si", 0.5, 0.6667, 0.1168], ["Si", 0.5, 0.1667, 0.1168], ["Si", 0.6667, 0.5, 0.1168], ["Si", 0.8333, 0.8333, 0.1168], ["Si", 0.6667, 1.0, 0.1168], ["Si", 0.8333, 0.3333, 0.1168], ["Si", 0.0, 0.6667, 0.1168], ["Si", 0.0, 0.1667, 0.1168], ["C", 0.1667, 0.6667, 0.1314], ["C", 0.3333, 0.0, 0.1314], ["C", 0.1667, 0.1667, 0.1314], ["C", 0.3333, 0.5, 0.1314], ["C", 0.5, 0.8333, 0.1314], ["C", 0.5, 0.3333, 0.1314], ["C", 0.6667, 0.6667, 0.1314], ["C", 0.8333, 0.0, 0.1314], ["C", 0.6667, 0.1667, 0.1314], ["C", 0.8333, 0.5, 0.1314], ["C", 0.0, 0.8333, 0.1314], ["C", 0.0, 0.3333, 0.1314], ["Si", 0.1667, 0.6667, 0.1752], ["Si", 0.3333, 0.0, 0.1752], ["Si", 0.1667, 0.1667, 0.1752], ["Si", 0.3333, 0.5, 0.1752], ["Si", 0.5, 0.8333, 0.1752], ["Si", 0.5, 0.3333, 0.1752], ["Si", 0.6667, 0.6667, 0.1752], ["Si", 0.8333, 0.0, 0.1752], ["Si", 0.6667, 0.1667, 0.1752], ["Si", 0.8333, 0.5, 0.1752], ["Si", 0.0, 0.8333, 0.1752], ["Si", 0.0, 0.3333, 0.1752], ["C", 1.0, 0.5, 0.1897], ["C", 0.1667, 0.8333, 0.1897], ["C", 0.0, 0.0, 0.1897], ["C", 0.1667, 0.3333, 0.1897], ["C", 0.3333, 0.6667, 0.1897], ["C", 0.3333, 0.1667, 0.1897], ["C", 0.5, 0.5, 0.1897], ["C", 0.6667, 0.8333, 0.1897], ["C", 0.5, 1.0, 0.1897], ["C", 0.6667, 0.3333, 0.1897], ["C", 0.8333, 0.6667, 0.1897], ["C", 0.8333, 0.1667, 0.1897], ["Si", 1.0, 0.5, 0.2336], ["Si", 0.1667, 0.8333, 0.2336], ["Si", 0.0, 0.0, 0.2336], ["Si", 0.1667, 0.3333, 0.2336], ["Si", 0.3333, 0.6667, 0.2336], ["Si", 0.3333, 0.1667, 0.2336], ["Si", 0.5, 0.5, 0.2336], ["Si", 0.6667, 0.8333, 0.2336], ["Si", 0.5, 1.0, 0.2336], ["Si", 0.6667, 0.3333, 0.2336], ["Si", 0.8333, 0.6667, 0.2336], ["Si", 0.8333, 0.1667, 0.2336], ["C", 0.1667, 0.6667, 0.2483], ["C", 0.3333, 0.0, 0.2483], ["C", 0.1667, 0.1667, 0.2483], ["C", 0.3333, 0.5, 0.2483], ["C", 0.5, 0.8333, 0.2483], ["C", 0.5, 0.3333, 0.2483], ["C", 0.6667, 0.6667, 0.2483], ["C", 0.8333, 0.0, 0.2483], ["C", 0.6667, 0.1667, 0.2483], ["C", 0.8333, 0.5, 0.2483], ["C", 0.0, 0.8333, 0.2483], ["C", 0.0, 0.3333, 0.2483], ["H", 0.1667, 0.6667, 0.2731], ["H", 0.3333, 0.0, 0.2731], ["H", 0.1667, 0.1667, 0.2731], ["H", 0.3333, 0.5, 0.2731], ["H", 0.5, 0.8333, 0.2731], ["H", 0.5, 0.3333, 0.2731], ["H", 0.6667, 0.6667, 0.2731], ["H", 0.8333, 0.0, 0.2731], ["H", 0.6667, 0.1667, 0.2731], ["H", 0.8333, 0.5, 0.2731], ["H", 0.0, 0.8333, 0.2731], ["H", 0.0, 0.3333, 0.2731], ["O", 0.4886, 0.8196, 0.8456], ["O", 0.306, 0.3176, 0.8962], ["N", 0.8439, 0.1782, 0.6775], ["Ti", 0.0084, 0.8432, 0.935], ["O", 0.0444, 0.7268, 0.7261], ["O", 0.8657, 0.4108, 0.8556], ["O", 0.6916, 0.3677, 0.9626], ["Ti", 0.1714, 0.6755, 0.6991], ["N", 0.3291, 0.4201, 0.731], ["O", 0.6664, 0.1524, 0.8541], ["N", 0.0518, 0.9248, 0.8348], ["O", 0.0149, 0.5018, 0.6742], ["Ti", 0.5708, 0.4706, 0.8206], ["O", 0.8092, 0.3252, 0.913], ["N", 0.1877, 0.8362, 0.9574], ["O", 0.9441, 0.1893, 0.7303], ["O", 0.8134, 0.6242, 0.6749], ["N", 0.3442, 0.6997, 0.6776], ["O", 0.4942, 0.4901, 0.6731], ["Ti", 0.138, 0.661, 0.8039], ["O", 0.0026, 0.9715, 0.9618], ["Ti", 0.7295, 0.6774, 0.8823], ["Ti", 0.8529, 0.9968, 0.8858], ["O", 0.3343, 0.7572, 0.7332], ["N", 0.7051, 0.8294, 0.7944], ["Ti", 0.2702, 0.4324, 0.8146], ["Ti", 0.054, 0.8661, 0.7479], ["O", 0.0223, 0.6456, 0.9099], ["O", 0.1623, 0.369, 0.777], ["Ti", 0.1256, 0.2944, 0.8729], ["Ti", 0.496, 0.4545, 0.753], ["O", 0.7727, 0.8612, 0.8549], ["Ti", 0.5198, 0.0905, 0.8163], ["O", 0.0136, 0.1625, 0.9091], ["Ti", 0.4371, 0.1169, 0.7066], ["O", 0.1361, 0.706, 0.8472], ["Ti", 0.5029, 0.8673, 0.7032], ["O", 0.6671, 0.4707, 0.7839], ["Ti", 0.0093, 0.299, 0.936], ["O", 0.1168, 0.4989, 0.7259], ["O", 0.6667, 0.8872, 0.7277], ["Ti", 0.3784, 0.2208, 0.8713], ["Ti", 0.8495, 0.8115, 0.8178], ["O", 0.5011, 0.0093, 0.9609], ["Ti", 0.2217, 0.0907, 0.8137], ["N", 0.3952, 0.105, 0.7891], ["Ti", 0.7889, 0.4006, 0.7734], ["O", 0.4661, 0.5723, 0.828], ["O", 0.3312, 0.1716, 0.6733], ["Ti", 0.9341, 0.3405, 0.707], ["O", 0.6769, 0.5946, 0.7315], ["O", 0.0019, 0.4928, 0.9608], ["O", 0.4895, 0.9271, 0.7931], ["Ti", 0.8268, 0.4872, 0.9343], ["O", 0.1833, 0.3331, 0.6732], ["O", 0.9284, 0.1616, 0.858], ["N", 0.1617, 0.3248, 0.9611], ["Ti", 0.7304, 0.7798, 0.7528], ["Ti", 0.3721, 0.9546, 0.7615], ["Ti", 0.0257, 0.1804, 0.7686], ["N", 0.5183, 0.0341, 0.7298], ["O", 0.1119, 0.0697, 0.7769], ["Ti", 0.3275, 0.3318, 0.9407], ["N", 0.3295, 0.0396, 0.8472], ["N", 0.7094, 0.2359, 0.7984], ["O", 0.4878, 0.1766, 0.9018], ["O", 0.5011, 0.6389, 0.763], ["Ti", 0.1599, 0.8878, 0.8629], ["N", 0.4748, 0.4741, 0.9593], ["Ti", 0.5064, 0.7572, 0.8058], ["O", 0.484, 0.0017, 0.6736], ["Ti", 0.8439, 0.0153, 0.6998], ["O", 0.752, 0.6293, 0.8383], ["N", 0.6769, 0.9722, 0.9018], ["O", 0.6661, 0.8742, 0.6731], ["Ti", 0.5084, 0.8003, 0.8859], ["Ti", 0.2844, 0.5584, 0.7499], ["O", 0.1856, 0.967, 0.9054], ["O", 0.4059, 0.3745, 0.7915], ["N", 0.117, 0.4535, 0.9046], ["Ti", 0.0518, 0.5235, 0.8718], ["O", 0.9666, 0.5035, 0.7922], ["Ti", 0.3405, 0.3456, 0.6935], ["O", 0.3401, 0.7792, 0.9056], ["O", 0.5555, 0.66, 0.8923], ["O", 0.971, 0.998, 0.6737], ["N", 0.552, 0.3407, 0.8514], ["O", 0.8949, 0.7676, 0.7776], ["Ti", 0.1929, 0.6634, 0.9331], ["O", 0.3112, 0.6558, 0.9627], ["O", 0.726, 0.5084, 0.9008], ["N", 0.1283, 0.4356, 0.8435], ["Ti", 0.677, 0.295, 0.8813], ["O", 0.6504, 0.3252, 0.6731], ["N", 0.8791, 0.8318, 0.904], ["Ti", 0.8467, 0.2516, 0.8297], ["O", 0.9128, 0.9195, 0.7324], ["O", 0.2661, 0.0083, 0.7303], ["Ti", 0.6708, 0.0094, 0.9439], ["O", 0.6615, 0.853, 0.9625], ["O", 0.5022, 0.3175, 0.7217], ["Ti", 0.3402, 0.0235, 0.9359], ["O", 0.1745, 0.8189, 0.7803], ["N", 0.2344, 0.2485, 0.8397], ["O", 0.9112, 0.1638, 0.7988], ["N", 0.3306, 0.1583, 0.9595], ["O", 0.163, 0.8123, 0.6733], ["N", 0.2881, 0.6261, 0.7939], ["Ti", 0.7121, 0.4744, 0.703], ["N", 0.8098, 0.3956, 0.7279], ["O", 0.8682, 0.6692, 0.9605], ["N", 0.8346, 0.1638, 0.9605]]}, "definitions": "The barrier for holes is the channel's valence edge less the insulator's, and that for electrons is the insulator's conduction edge less the channel's. By our own rule, the glass's valence edge passes over one filled level for every 20 anions, which in oxides usually puts it 0.2 to 0.7 eV under the highest, and with nitrogen can put it further. Its conduction edge passes over up to as many empty levels that are spread over fewer than ten atoms.", "run_times": ["r²SCAN and HSE06 on the channel's crystal (8 atoms): 8 s on 16 vCPUs (Intel Xeon).", "melt, quench and vibrations of the glass with PET-MAD, 6 runs (107 atoms): 1,959 to 2,448 s each on 4 vCPUs (AMD EPYC).", "r²SCAN relaxation of the glass in the DFT code, 6 runs (107 atoms): 174 to 356 s each on 16 vCPUs (AMD EPYC).", "levels of the glass in the DFT code, once with HSE06 and twice with dielectric-dependent PBE0, 6 runs (107 atoms): 289 to 565 s each on 16 vCPUs (AMD EPYC).", "melt and quench of the insulator on the channel with PET-MAD, 10 runs (280 atoms): 668 to 1,707 s each on 16 vCPUs (AMD EPYC, Intel Xeon).", "r²SCAN relaxation of the stack in the DFT code, 10 runs (376 atoms): 231 to 382 s each on 16 vCPUs (AMD EPYC, Intel Xeon)."]}